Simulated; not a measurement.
{"formula": "NiCr3O6", "space_group": "R3", "property": "refractive index and optical absorption", "method": {"name": "r²SCAN+U by independent particles, moved to HSE06's gap, without excitons, local fields, phonons or spin–orbit coupling", "program": "dft", "known_error": "We have no test on magnets, and in our tests on 54 other crystals with direct gaps over 1.2 eV, it missed the refractive index measured below the gap by 3% on average."}, "notes": ["HSE06 can hold up moments and open a false gap in a compound that is really a metal, as many with one d electron or a mixed valence are.", "The onsets share the error of HSE06's gap. In our tests on 44 magnetic insulators of 3d metals, HSE06 missed the measured gap, mostly an edge of absorption, by 0.7 eV on average, and was usually too wide.", "The remaining notes are on the crystal's structure and ground state.", "In our tests on oxides, the gap in r²SCAN with a U missed measured ones by 0.5 eV on average, and was about as often too wide as too narrow.", "r²SCAN+U can choose the wrong magnetic order, or give one to a crystal that really has none."], "caution": "Some of these results are doubtful; see the notes after them.", "values": {"refractive_index_at_long_wavelengths": 2.73, "electronic_permittivity": 7.44, "refractive_index_at_589_nm": 2.62, "refractive_index_at_589_nm_by_polarisation": {"across c": 2.29, "along c": 3.26}, "birefringence_at_long_wavelengths": 0.328, "birefringence_at_589_nm": 0.962, "abbe_number": null, "onset_of_direct_absorption_at_1_per_μm_eV": 1.62, "onset_above_band_gap_eV": 0.09, "onset_of_direct_absorption_at_10_per_μm_eV": 1.63, "direct_absorption_at_589_nm_per_μm": 23, "efficiency_of_an_ideal_solar_cell_0.5_μm_thick_by_direct_absorption_percent": 28.2}, "structure": {"cell": {"a": 4.963, "c": 13.532}, "sites": [["Ni", "3a", 0, 0, 0], ["Cr", "3a", 0, 0, 0.1998], ["Cr", "3a", 0, 0, 0.5057], ["Cr", "3a", 0, 0, 0.7035], ["O", "9b", 0.0028, 0.6844, 0.1069], ["O", "9b", 0.0428, 0.3634, 0.2695]], "relaxed_in": "r²SCAN+U (U = 2.4 eV on Ni and 1 eV on Cr)", "starting_structure": "a calculated one from the Open Quantum Materials Database"}, "ground_state": {"method": "r²SCAN+U", "program": "dft", "energy_above_hull_meV_per_atom": 28, "magnetic_order": "antiferromagnetic"}, "notes_on_the_results": {"notes": ["Every transition is moved up by 1.38 eV, which makes the least direct gap 1.62 eV, as in HSE06. The band gap in HSE06 is 1.53 eV, and without phonons nothing is absorbed between the two.", "The transition across r²SCAN+U's least direct gap is weak: its Kane energy 2|p|²/m is 0.03 eV, as a mean over polarisations (0.04 across c and 0.00 along c). That is summed over the 2 transitions within about 0.03 eV of the lowest. No transition at that point up to 3.0 eV higher has a mean Kane energy of 1 eV. But absorption is strong just above that gap, so the transition across the least direct gap doesn't describe the edge.", "Some polarisation reaches 1 per μm at 1.62 eV, and at 1.70 eV all of them do, a spread of 0.09 eV. By axis, it is first reached at 1.62 eV across c and 1.70 eV along c.", "Up to 9 eV, the mean ε₂, smoothed by 0.1 eV, has peaks of 10 at 1.8 eV, 2.8 at 3.2 eV and 7.4 at 7.3 eV.", "Light of 589 nm lies above the direct gap, so the index there is the real part of a complex one, which we haven't tested and which can change fast with the wavelength. The mean index doesn't rise from 656 nm to 486, where it is 2.18 and 2.14, so it has no Abbe number.", "Sunlight (AM1.5G) offers 28.1 mA/cm² above the band gap of 1.53 eV, of which a film 500 nm thick on a mirror, with no reflection at its front, absorbs 24.9 by direct transitions. With only the radiative loss of a perfect absorber with that gap, a film's efficiency would be 28.2%. That is as uncertain as the absorption near the edge.", "The shift exceeds the gap that it corrects, so the strength of the absorption near the edge is uncertain. Where that absorption is strong, the index is uncertain too, even at long wavelengths. In a magnet one shift for all transitions is crude, and those within an ion's own shell, which colour many such crystals, are missing."]}, "run_times": {"this_property": ["HSE06 single point with band energies (20 atoms, 49 k-points, bands at 4 k-points, spin-polarised): 75 s on 16 vCPUs (AMD EPYC).", "r²SCAN+U single point with independent-particle optics (20 atoms, 500 k-points, 184 bands, k·p interpolation between the k-points, spin-polarised): 2.3 min on 16 vCPUs (AMD EPYC).", "r²SCAN+U single point with independent-particle optics (20 atoms, 500 k-points, 1 k-point for the optics, 63 empty bands, spin-polarised): 75 s on 16 vCPUs (AMD EPYC).", "Together these used 77 vCPU-minutes."]}}